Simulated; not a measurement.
{"formula": "Sn(PF6)F", "space_group": "P1", "property": "point defect", "of": {"defect": "Cl on F's site", "site": ["F", "1a", 0.5396, 0.9243, 0.868]}, "method": {"name": "r²SCAN+rVV10 supercell at one k-point, searched from several starting structures in PBEsol, relaxed in VASP, given its energies by single points in our DFT code, corrected for its size, and set against HSE06's band edges", "program": "VASP 6.6.1 for the supercells' structures, with our DFT code for their energies, our DFT code for the band edges and the permittivity, and pydefect 0.10.1 for the correction", "known_error": "This sort of defect wasn't checked systematically, but donors' levels deeper than 0.1 eV were 0.4 eV from measured ones on average, and anion vacancies' 0.6 eV, and localised holes were up to 0.8 eV too deep; formation energies were 0.5 eV off for Schottky and Frenkel pairs, nearly all in halides, and a like calculation of neutral oxygen vacancies was 0.8 eV off. All those tests but the oxygen vacancies' had VASP's energies for the supercells, and not our DFT code's. The cells weren't relaxed again in our DFT code, which would usually change the energies only slightly. A capture's relaxation and emission peak are more sensitive to that."}, "notes": ["The remaining notes are on the crystal's structure and ground state.", "The gap of a halide in r²SCAN+rVV10 is typically 25 to 35% too narrow, by our tests."], "caution": "Some of these results are doubtful; see the notes after them.", "structure": {"cell": {"a": 4.697, "b": 6.998, "c": 7.218, "alpha": 105.32, "beta": 103.42, "gamma": 90.5}, "sites": [["Sn", "1a", 0, 0, 0], ["Sn", "1a", 0.3491, 0.6933, 0.597], ["P", "1a", 0.5954, 0.5394, 0.0864], ["P", "1a", 0.887, 0.158, 0.5167], ["F", "1a", 0.0279, 0.9495, 0.4279], ["F", "1a", 0.0847, 0.1621, 0.7375], ["F", "1a", 0.1533, 0.2774, 0.4795], ["F", "1a", 0.3365, 0.4197, 0.1269], ["F", "1a", 0.3923, 0.5331, 0.8649], ["F", "1a", 0.4656, 0.7466, 0.1751], ["F", "1a", 0.5396, 0.9243, 0.868], ["F", "1a", 0.627, 0.0338, 0.5547], ["F", "1a", 0.6955, 0.1438, 0.2962], ["F", "1a", 0.7233, 0.3342, 0.9894], ["F", "1a", 0.7583, 0.3624, 0.6064], ["F", "1a", 0.8007, 0.5497, 0.301], ["F", "1a", 0.8573, 0.6612, 0.0399], ["F", "1a", 0.986, 0.7701, 0.7274]], "relaxed_in": "r²SCAN+rVV10", "starting_structure": "a guess, made by putting other elements into another crystal's structure, and relaxing or resizing it with learned potentials"}, "values": {"host_band_gap_eV": 6.24, "stable_charges": [2, 1, 0], "transition_levels": [{"charges": "+2/+1", "above_valence_band_eV": null, "below_conduction_band_eV": null}, {"charges": "+1/0", "above_valence_band_eV": 1.92, "below_conduction_band_eV": 4.32, "kind": "hole localised at the defect"}], "formation_energy_with_fermi_level_at_valence_band_top_eV": {"+2": null, "+1": -1.43, "0": 0.49}, "formation_energy_with_fermi_level_in_mid_gap_eV": 0.49, "growth_for_these_energies": {"favours_the_defect": "most", "chemical_potentials_from_elements_at_0_K_eV": {"Cl": -1.2, "F": -3.23}, "in_equilibrium_with": ["solid PF₅ from the Materials Project", "solid SnCl₂ from the Materials Project"]}, "unpaired_electrons": {"+2": null, "+1": 1, "0": 0}, "capture_of_a_carrier": {"charge_before": 1, "captures": "electron", "zero_phonon_line_eV": 4.32, "relaxation_energy_eV": 1.73, "mean_phonon_energy_meV": 47, "huang_rhys_factor": 37.0, "classical_barrier_to_nonradiative_capture_eV": 0.98, "emission_peak_if_radiative_eV": 2.6, "emission_width_at_300_K_eV": 0.79}}, "ground_state": {"method": "r²SCAN+rVV10", "program": "our DFT code", "energy_above_hull_meV_per_atom": 0, "magnetic_order": "none"}, "notes_on_the_results": {"notes": ["Charges from +2 to −2 were calculated, in a supercell of 90 atoms whose images lie 10.4 Å apart. There, at one mean-value k-point, away from Γ, VASP relaxed 18 defect structures with PBEsol, and then, with r²SCAN+rVV10, the best at each charge that the defect held. A relaxation stops, often at its first step in the second functional, once it is predicted to gain under 4 meV more in the first or 8 meV in the second, and that gain is counted. One that runs out of steps may have up to 50 meV left. The size correction (after Kumagai and Oba) uses a static permittivity of 10.9 to 17.9 by axis. Of three sites it is on the one that is lowest at a charge of 0, by 0.35 and 0.45 eV in PBEsol. Its other charges were started only there, and on another site its levels may differ. Of the 14 sites that F has, only three were calculated.", "Aligned by the mean electrostatic potential, HSE06's valence-band top lies 0.47 eV below r²SCAN+rVV10's, and its conduction-band bottom 0.40 eV above r²SCAN+rVV10's, whose gap is 5.38 eV with the supercell's settings. These values leave out spin–orbit coupling, which narrows the ground state's gap by 0.05 eV. Unless it is said below, a deep level stays put while those edges move, so its depth changes by that edge's shift.", "The formation energies and levels are from single points in our DFT code with r²SCAN+rVV10, at the same k-point, on the structures that VASP relaxed: the perfect cell's and the defect's at charges of +2, +1 and 0, and also as the trapped hole distorts it. The elements' energies are our DFT code's too, as the chemical potentials are. The structures, the spins, the orbitals that decide which states count and the relaxation that follows a capture are VASP's. So are r²SCAN's own gap and band edges above, and the energy by which the perfect crystal traps a carrier, which therefore compares only roughly with the energies here.", "The level (+2/+1) isn't settled, since if the localised hole comes out too deep, it comes out too near the valence band. At the level (+1/0) the hole is localised on a single Sn (one with 1 Cl and 2 F neighbours). Its energy is taken from the orbital that it empties, in the distorted cell with that orbital filled, since r²SCAN would spread it out, and moves with the valence-band top from r²SCAN to HSE06.", "At a charge of 0, it has 3 Sn at 2.55 to 2.88 Å and 9 F at 2.81 to 3.05 Å, where F had 3 Sn at 2.15 to 2.91 Å and 9 F at 2.65 to 2.98 Å, and lies 0.3 Å off the site. At a charge of +2, it has 1 Sn at 2.26 Å and 1 F at 2.61 Å, where F had 2 Sn at 2.15 to 2.18 Å (of which 2 Sn are now 3.16 to 3.73 Å away), and lies 1.3 Å off the site, and 2 Sn atoms have moved 0.6 to 0.8 Å away from the defect's site. At a charge of +1 the defect has the localised hole. 53% of its orbital is on one Sn, with 21% on one Cl and 8% on one F nearby. The Sn's 2 bonds to F, of 2.20 to 2.24 Å, shorten by 0.16 Å, and its bond to Cl, of 2.88 Å, shortens by 0.35 Å. The Sn moves 0.29 Å relative to those neighbours.", "At a charge of +1 the defect can capture an electron from the conduction-band bottom, which frees 4.32 eV. The atoms then move, by 6.8 amu^½ Å in mass-weighted distance, and give 1.73 eV to phonons, so the emission peaks at 2.60 eV. Of that relaxation, 0.56 eV is the correction for the cell's size, mostly for the ions' polarisation beyond it. The motion and its forces are only those within the cell. By the forces that set off that motion, the phonons' mean energy is 47 meV, and so the Huang–Rhys factor is 37. That makes the band 0.67 eV wide at half its height in the cold, and 0.79 eV at 300 K. The two states' parabolas cross 0.98 eV up, which is the classical barrier to capture without light. Any error in HSE06's gap passes into these energies. Stiff modes rule the phonons' mean energy, so the Huang–Rhys factor is a lower bound. The electron is taken from its band's edge, though by this method it first traps itself in this crystal, by 1.26 eV, which would lower the zero-phonon line by as much. In our tests in GaN, this method's emission peaks were 0.15 to 0.9 eV too low.", "At a charge of +2 at least one starting structure didn't settle, or rearranged the whole cell, and is left out.", "By this method a hole also traps itself in the perfect crystal, by 1.52 eV, so no more than the rest of its depth binds it to the defect.", "Cl₂ and F₂ are taken as no richer than at 1000 K and 1 bar, and all else is at 0 K. With the Fermi level near enough to the valence-band top its energy is below zero, so it would form until it had pushed the Fermi level back.", "The charge +1 may not be stable, since its hole moves with a band edge that may lie far beyond HSE06's. An electron that might trap itself beside it wasn't sought. Only the nearest neighbours are listed, so longer bonds may be left out. HSE06 often makes so wide a gap too narrow, by a few tenths of an eV or, in the widest, by over 2 eV, so levels may lie further from one edge or both than is given, and one just inside the true gap may be missed. The edges' error also passes into the formation energies of charged states, and of those with a shallow or localised carrier.", "With two or more holes, this defect may have a lower structure than the search found, since the atoms around it can then bond or move in more ways than were tried. So the values that this is likeliest to change aren't given, and the others are for the structures that were found."]}, "run_times": {"this_property": ["Our DFT code, r²SCAN single point (18 atoms, 45 k-points): 16 s on 4 vCPUs (AMD EPYC).", "Our DFT code, r²SCAN single point (18 atoms, 200 k-points): 14 s on 16 vCPUs (AMD EPYC).", "Our DFT code, r²SCAN single point with band energies, 3 runs (18 atoms, 45 k-points): from 6 s (bands at 30 k-points) to 20 s (bands at 170 k-points) on 16 vCPUs, summing to 37 s.", "Our DFT code, HSE06 single point with band energies (18 atoms, 36 k-points, bands at 2 k-points): 2.1 min on 16 vCPUs (Intel Xeon).", "Our DFT code, r²SCAN single point with band energies (18 atoms, 96 k-points, bands at 4 k-points): 6 s on 16 vCPUs (AMD EPYC).", "Our DFT code, r²SCAN DFPT Γ-point phonons, permittivity and Born charges with their ground state (18 atoms, 45 k-points, further k-points of its own for the field's response): 96 s on 16 vCPUs (Intel Xeon).", "pydefect, finite-size charge corrections, 22 runs: 2 to 4 s each on 4 vCPUs, summing to 59 s.", "Our DFT code, r²SCAN+rVV10 single point, 5 runs (90 atoms, 1 k-point): from 35 s to 1.9 min (spin-polarised, charged cell) on 4 vCPUs (Intel Xeon), summing to 5.3 min.", "Our DFT code, r²SCAN+rVV10 single point with band energies, 2 runs (18 atoms, 96 k-points): 49 s (bands at 15 k-points) and 56 s (bands at 4 k-points) on 4 vCPUs (Intel Xeon).", "Its runs, timed or not, include those on the perfect crystal, and any on an element, but not those behind its hull of competing phases."]}}